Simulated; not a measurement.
{"formula": "YRh3Si2", "space_group": "P6/mmm", "property": "phonon spectrum", "method": {"name": "harmonic phonons by finite displacements in r²SCAN", "program": "Our DFT code for the forces and phonopy 4.13 for the interpolation, with our own scripts for the force constants and sums", "known_error": "In our tests of r²SCAN, 11 of 136 crystals with a measured structure had an imaginary mode, and in 7 crystals whose lowest mode was at 20i to 73i cm⁻¹, VASP's lay within 9 cm⁻¹ of it."}, "notes": ["The force constants are from frozen waves at 6 distinct wavevectors, on a superlattice that is at least 10 Å across.", "The electrons are smeared by 0.15 eV, which weakens any anomaly that comes from the Fermi surface.", "The zone's boundary is listed only where a wave doubles the cell.", "In a metal an imaginary mode can depend on the functional: in our test on a compound without moments, one of about 70i cm⁻¹ in r²SCAN was a real 75 in PBEsol.", "The k-points can move a metal's low modes far: in our tests a denser mesh raised one by half in one metal, and made a large imaginary one real in another.", "The dispersion's lines are in the reciprocal axes of the conventional cell, and run from Γ up to the wave that doubles the primitive cell. A point with * is interpolated, which is least sure for the lowest branches, and can make a real mode imaginary.", "A negative frequency is an imaginary one.", "The remaining notes are on the crystal's structure and ground state.", "A real form can lie above another if it is made at high pressure or temperature. DFT can also misrank two forms, as r²SCAN puts rutile above anatase, and hcp Co above bcc."], "caution": "Some of these results are doubtful; see the notes after them.", "values": {"has_imaginary_modes": true, "most_imaginary_frequency_cm-1": -129, "most_imaginary_at": "L", "highest_frequency_cm-1": 489, "optical_frequencies_at_gamma_cm-1": [63, 88, 112, 112, 125, 125, 213, 213, 280, 280, 294, 329, 329, 398, 425], "frequencies_at_zone_boundary_cm-1": {"L": [-129, 43, 79, 116, 118, 133, 134, 136, 154, 212, 221, 234, 286, 287, 292, 293, 426, 446], "A": [-111, -111, 83, 83, 88, 112, 112, 159, 183, 209, 231, 231, 290, 290, 292, 292, 416, 489], "M": [65, 65, 100, 107, 124, 130, 135, 140, 159, 182, 218, 259, 267, 306, 314, 322, 405, 413]}, "dispersion_cm-1": {"(ζ, 0, 0)": {"ζ = 0": [0, 0, 0, 63, 88, 112, 112, 125, 125, 213, 213, 280, 280, 294, 329, 329, 398, 425], "ζ = 1/8*": [31, 31, 55, 65, 91, 113, 119, 125, 126, 210, 212, 278, 281, 290, 328, 329, 399, 424], "ζ = 1/4*": [52, 54, 75, 101, 105, 116, 126, 127, 131, 201, 212, 274, 279, 286, 326, 328, 401, 420], "ζ = 3/8*": [62, 63, 92, 106, 126, 129, 130, 133, 145, 190, 215, 266, 269, 296, 322, 323, 403, 416], "ζ = 1/2": [65, 65, 100, 107, 124, 130, 135, 140, 159, 182, 218, 259, 267, 306, 314, 322, 405, 413]}, "(ζ, ζ, 0)": {"ζ = 0": [0, 0, 0, 63, 88, 112, 112, 125, 125, 213, 213, 280, 280, 294, 329, 329, 398, 425], "ζ = 1/6*": [58, 72, 81, 91, 114, 123, 126, 128, 135, 197, 214, 272, 276, 287, 324, 327, 401, 419], "ζ = 1/4*": [64, 100, 101, 102, 118, 122, 129, 131, 162, 178, 224, 259, 272, 299, 319, 320, 405, 414], "ζ = 1/3*": [66, 112, 112, 114, 114, 122, 122, 132, 164, 172, 242, 242, 272, 310, 310, 316, 409, 409], "ζ = 1/2": [65, 65, 100, 107, 124, 130, 135, 140, 159, 182, 218, 259, 267, 306, 314, 322, 405, 413]}, "(0, 0, ζ)": {"ζ = 0": [0, 0, 0, 63, 88, 112, 112, 125, 125, 213, 213, 280, 280, 294, 329, 329, 398, 425], "ζ = 1/8*": [39, 39, 72, 90, 90, 113, 113, 120, 120, 215, 215, 280, 280, 285, 322, 322, 410, 428], "ζ = 1/4": [66, 66, 89, 89, 92, 113, 113, 120, 139, 221, 221, 260, 282, 282, 306, 306, 428, 441], "ζ = 3/8*": [-71, -71, 79, 79, 90, 113, 113, 149, 172, 227, 228, 228, 287, 287, 295, 295, 421, 475], "ζ = 1/2": [-111, -111, 83, 83, 88, 112, 112, 159, 183, 209, 231, 231, 290, 290, 292, 292, 416, 489]}}, "density_of_states": {"bin_width_cm-1": 25, "percent_of_modes": [0, 1, 4, 10, 16, 12, 4, 2, 7, 6, 3, 14, 6, 0, 0, 0, 6, 4, 1, 0], "percent_imaginary": 3.3}, "mean_frequency_cm-1": null, "zero_point_energy_meV_per_atom": null, "vibrational_entropy_J_per_K_mol_atoms": null, "isochoric_heat_capacity_J_per_K_mol_atoms": null}, "structure": {"cell": {"a": 5.495, "c": 3.638}, "sites": [["Y", "1a", 0, 0, 0], ["Rh", "3g", 0.5, 0, 0.5], ["Si", "2c", "1/3", "2/3", 0]], "relaxed_in": "r²SCAN", "starting_structure": "a calculated one from the Materials Project"}, "ground_state": {"method": "r²SCAN", "program": "our DFT code", "energy_above_hull_meV_per_atom": 48, "magnetic_order": "none"}, "notes_on_the_results": {"notes": ["The imaginary modes weren't calculated again with more k-points, although too few can make one where the bands are steep.", "There are imaginary modes at 2 of the 6 wavevectors that were calculated. The lowest calculated mode is 129i cm⁻¹ at L. It has 61% of its kinetic energy on Rh and 32% on Si. Si moves furthest. So the crystal, as calculated, would distort at 0 K, unless zero-point motion prevents it. Heat can make such a structure stable, which harmonic phonons can't show.", "The sums over the modes don't count as values, since they need every mode to be real. With every imaginary mode, which is 3.3% of all, taken as a real one of the same size, the sums over the zone give a mean frequency of 205 cm⁻¹, a zero-point energy of 38.1 meV per atom, and at 298 K an entropy of 30.7 and a heat capacity of 22.6 J/(K·mol of atoms). The lowest gap in the spectrum runs from 329 to 398 cm⁻¹.", "The remaining notes are on the crystal's structure and ground state.", "The crystal lies 48 meV per atom above another structure of this formula, one from the Materials Project in space group Imma."]}, "run_times": {"this_property": ["Our DFT code, r²SCAN single point (6 atoms, 1,600 k-points): 16 s on 4 vCPUs (AMD EPYC).", "Our DFT code, r²SCAN single point, 20 runs: from 17 s (6 atoms, 1,600 k-points) to 2.0 min (24 atoms, 400 k-points) on 16 vCPUs, summing to 15 min.", "phonopy, phonon spectrum and thermal properties from given force constants (6 atoms): 2 s on 4 vCPUs (AMD EPYC).", "phonopy, phonon density of states from given force constants (6 atoms): 2 s on 4 vCPUs (AMD EPYC).", "phonopy, phonon dispersion from given force constants (6 atoms): 2 s on 4 vCPUs (AMD EPYC).", "Together these used 4.1 vCPU-hours."]}}